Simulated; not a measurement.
{"formula": "NaV5Se8", "space_group": "Cm", "property": "relaxed structure and formation energy", "method": {"name": "r²SCAN", "program": "dft", "known_error": "On compounds other than oxides and halides in our tests, it missed measured formation enthalpies by 0.06 eV per atom and volumes by 1.6% on average. Its competing phases and elements may have used any of our builds. Put on one zero, their energies agreed within 0.13 meV per atom in nine of ten, but about one magnetic run in fifty ended in another state."}, "notes": ["The hull is built from a list of measured and predicted phases of these elements, in the same method. Most of those were relaxed by a learned potential and then loosely by DFT, which in a few left the potential's cell as it was.", "In our tests the cohesive energies of 22 transition metals missed by 0.4 eV per atom on average, and a compound carries its elements' errors in proportion.", "A label such as V1 counts that element's sites, in the structure's order.", "The formation energy is relative to bcc Na, bcc V and trigonal Se.", "r²SCAN can choose the wrong magnetic order, or give one to a crystal that really has none."], "caution": "Some of these results are doubtful; see the notes after them.", "values": {"formation_energy_eV_per_atom": -1.027, "energy_above_hull_meV_per_atom": 19, "cohesive_energy_eV_per_atom": 4.22, "band_gap_eV": 0.22, "gap_is_direct": true, "least_direct_gap_eV": 0.22, "density_g_per_cm3": 5.14, "volume_Å3_per_atom": 21.01, "magnetic_order": "ferromagnetic", "kind_of_order_is_decided_in_this_method": true, "net_moment_μB_per_formula_unit": 10.0, "dimensions_of_bonding": 3, "is_polar": true, "nearest_neighbours_Å": {"V–Se": 2.4, "Na–Se": 3.14}, "neighbours": {"Na": "7 Se at 3.14 to 3.49 Å [1 more Se at 3.95 Å]", "V1": "6 Se at 2.51 to 2.67 Å and 1 V at 3.17 Å [VSe₆ octahedron, angles 81 to 100°]", "V2 and V4": "6 Se at 2.40 to 2.66 Å and 3 V at 3.17 to 3.30 Å [VSe₆ octahedron, uneven bonds, angles 83 to 100°]", "V3": "6 Se at 2.48 to 2.71 Å and 2 V at 3.21 Å [VSe₆ octahedron, angles 84 to 99°]", "V5": "6 Se at 2.45 to 2.71 Å and 3 V (2 at 3.21 and 1 at 3.30 Å) [VSe₆ octahedron, uneven bonds, angles 79 to 100°]", "Se1": "4 V (1 at 2.51, 2 at 2.53 and 1 at 2.62 Å) and 1 Na at 3.49 Å", "Se2 and Se7": "5 V at 2.61 to 2.71 Å", "Se3": "3 V (1 at 2.42 and 2 at 2.51 Å)", "Se4 and Se6": "3 V at 2.40 to 2.54 Å and 2 Na at 3.14 to 3.35 Å", "Se5": "3 V (2 at 2.53 and 1 at 2.71 Å) and 2 Na at 3.17 Å", "Se8": "4 V (1 at 2.45, 2 at 2.51 and 1 at 2.65 Å)"}, "shortest_distances_of_other_pairs_Å": {"Na–Na": 3.66}, "lowest_mixture_of_other_formulas": [{"formula": "V5Se8", "space_group": "C2/m", "share_of_atoms": 0.464, "formation_energy_eV_per_atom": -0.98, "structure_is_from": "the Materials Project"}, {"formula": "NaVSe2", "space_group": "C2/m", "share_of_atoms": 0.286, "formation_energy_eV_per_atom": -1.151, "structure_is_by_analogy": true}, {"formula": "V3Se4", "space_group": "C2/m", "share_of_atoms": 0.25, "formation_energy_eV_per_atom": -1.047, "structure_is_from": "the Materials Project"}], "energy_above_that_mixture_meV_per_atom": 19}, "structure": {"cell": {"a": 18.934, "b": 3.66, "c": 8.848, "beta": 106.43}, "sites": [["Na", "2a", 0, 0, 0], ["V", "2a", 0.1284, 0, 0.465], ["V", "2a", 0.1811, 0, 0.8384], ["V", "2a", 0.4628, 0, 0.5018], ["V", "2a", 0.7581, 0, 0.138], ["V", "2a", 0.8268, 0, 0.5251], ["Se", "2a", 0.0476, 0, 0.6464], ["Se", "2a", 0.2373, 0, 0.3393], ["Se", "2a", 0.3075, 0, 0.0021], ["Se", "2a", 0.395, 0, 0.7042], ["Se", "2a", 0.5494, 0, 0.3046], ["Se", "2a", 0.6318, 0, 0.9805], ["Se", "2a", 0.713, 0, 0.65], ["Se", "2a", 0.8946, 0, 0.3269]], "relaxed_in": "r²SCAN", "before_relaxation": {"source": "a guess, made by putting other elements into another crystal's structure, and relaxing or resizing it with learned potentials", "space_group": "C2/m", "cell": {"a": 18.72, "b": 3.625, "c": 8.973, "beta": 105.11}, "sites": [["Na", "2a", 0, 0, 0], ["V", "2d", 0, 0.5, 0.5], ["V", "4i", 0.149, 0, 0.4693], ["V", "4i", 0.2112, 0, 0.8516], ["Se", "4i", 0.0761, 0, 0.6647], ["Se", "4i", 0.263, 0, 0.3475], ["Se", "4i", 0.339, 0, 0.0061], ["Se", "4i", 0.4207, 0, 0.6989]]}}, "notes_on_the_results": {"notes": ["DFT reaches this structure both by itself and after a learned potential has taken the relaxation's first steps. No distortion of lower symmetry was looked for, except any that an order of spins or orbitals brings, so the crystal may be unstable against one.", "The crystal's relaxation began in space group C2/m with 14 atoms in the primitive cell, and didn't keep that symmetry.", "Through its 7 Se, Na shares faces with 2 Na and 1 V, edges with 4 V, and corners with 11 V. Through its 6 Se, each V shares faces with 0 to 1 Na and 0 to 1 V, edges with 0 to 2 Na and 4 to 6 V, and corners with 2 to 3 Na and 4 to 6 V (V–Se–V 125 to 133°).", "Another structure of this formula, one built by analogy with a form of KV₅Se₈, in space group C2/m, lies 7 meV per atom above the crystal.", "The band gap is direct, at the zone-boundary point k = (1, 0, 0). Both edges of the gap belong to the majority spin. Here k is in the reciprocal axes of the conventional cell.", "Calculated moments can open a gap as narrow as this crystal's in one that is really a metal, as r²SCAN's do in TaSe₂, though a real gap may also be wider."]}, "run_times": {"relaxation_and_ground_state": ["The learned potential PET-OMat, first guess at the structure, which DFT may not use (14 atoms): 16 s on 4 vCPUs (Intel Xeon).", "r²SCAN single point, 2 runs (14 atoms, 40 k-points, spin-polarised): 17 to 34 s each on 4 vCPUs (Intel Xeon).", "r²SCAN single point, 41 runs: from 9 s (14 atoms, 192 k-points, light settings) to 1.9 min (28 atoms, 96 k-points, spin-polarised, light settings) on 16 vCPUs, summing to 23 min.", "r²SCAN relaxation, 12 runs (spin-polarised): from 27 s (14 atoms, 60 k-points, 5 steps) to 3.0 min (14 atoms, 150 k-points, 10 steps) on 16 vCPUs, summing to 15 min.", "r²SCAN single point with band energies, 2 runs (14 atoms, 150 k-points, spin-polarised): 44 s (bands at 5 k-points) and 60 s (bands at 132 k-points) on 16 vCPUs (Intel Xeon).", "Together these used 11 vCPU-hours."]}}